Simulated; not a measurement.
{"formula": "Cu2ZnTiS4", "space_group": "I-42m", "property": "effective masses", "method": {"name": "r²SCAN without spin–orbit coupling or phonons, as the bare bands' conductivity masses, averaged over each edge's carriers at 300 K", "program": "The DFT code and BoltzTraP2 26.3.1"}, "notes": ["A carrier's mass is the harmonic mean over directions.", "The distance to the next band is the least at one k-point, among the states within 0.1 eV of the edge.", "Coordinates of k are in the reciprocal axes of the conventional cell.", "The remaining notes are on the crystal's structure and ground state.", "r²SCAN puts Cu's and Ag's filled d levels too high, so such a compound's gap is typically 0.6 to 1.1 eV too narrow, and can close."], "caution": "Some of these results are doubtful; see the notes after them.", "values": {"electron_mass_mₑ": 1.3, "electron_masses_by_direction_mₑ": {"in the ab plane": 1.0, "along c": 3.0}, "electron_density_of_states_mass_mₑ": 1.3, "effective_density_of_conduction_states_at_300_K_per_cm3": 3.9e+19, "conduction_bottom_at": "Γ", "distance_to_the_next_conduction_band_eV": 0.61, "hole_mass_mₑ": 2.4, "hole_masses_by_direction_mₑ": {"in the ab plane": 1.8, "along c": 8.6}, "hole_density_of_states_mass_mₑ": 5.3, "effective_density_of_valence_states_at_300_K_per_cm3": 3.1e+20, "valence_top_at": "zone-boundary point k = (0.5, 0.5, 0)", "distance_to_the_next_valence_band_eV": 0.0}, "structure": {"cell": {"a": 5.353, "c": 10.512}, "sites": [["Cu", "4d", 0, 0.5, 0.25], ["Zn", "2a", 0, 0, 0], ["Ti", "2b", 0, 0, 0.5], ["S", "8i", 0.2464, 0.2464, 0.3727]], "relaxed_in": "r²SCAN", "starting_structure": "a calculated one from the Alexandria database"}, "ground_state": {"method": "r²SCAN", "program": "dft", "energy_above_hull_meV_per_atom": 37, "magnetic_order": "none"}, "notes_on_the_results": {"notes": ["The gap of these bands, 0.77 eV, is well under HSE06's with spin–orbit coupling, 1.63, so their edges may be other states than the real ones, or have other shapes."], "on_the_method": {"known_error": "These bands' gap is far from HSE06's, which our tests don't cover, and a light band's mass can then be off by a factor of two or more."}}, "run_times": {"this_property": ["r²SCAN single point with band energies (8 atoms, 147 k-points, bands at 46 k-points): 14 s on 4 vCPUs (AMD EPYC).", "r²SCAN single point with band energies, 4 runs (8 atoms, 147 k-points): from 13 s (bands at 238 k-points) to 16 s (bands at 320 k-points) on 16 vCPUs (AMD EPYC), summing to 60 s.", "BoltzTraP2, band interpolation and Boltzmann transport (8 atoms, 4 bands, 495 irreducible k-points): 6 s on 4 vCPUs (AMD EPYC).", "Together these used 17 vCPU-minutes."]}}